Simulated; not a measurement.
{"formula": "C12H12BIN8Pb", "space_group": "P-1", "property": "spin–orbit splittings at the band edges", "method": {"name": "r²SCAN with spin–orbit coupling", "program": "dft", "known_error": "In our tests on 11 semiconductors with no atom heavier than tellurium, r²SCAN's split-off energies were typically 5% under the measured ones (in Carrier and Wei, arXiv:cond-mat/0403409), while its gaps are usually too narrow, and its spin splittings have had only one test against measurement (Sakano et al., arXiv:1205.3005)."}, "notes": ["The bands, and so the gap, were made self-consistent with spin–orbit coupling, with no atom moved.", "The crystal has an inversion, which with time reversal keeps every level twofold, so no band's spins are split.", "Coordinates of k are in the reciprocal axes of the conventional cell.", "The remaining notes are on the crystal's structure and ground state.", "Without spin–orbit coupling, the gap in r²SCAN+rVV10 of a halide of Tl or Pb is typically about 10% too narrow.", "With spin–orbit coupling a gap in r²SCAN+rVV10 is usually too narrow, so it needn't be nearer the real one than the gap without."], "caution": "The crystal's structure or ground state is in some doubt; see the notes after the results.", "values": {"r²SCAN_gap_without_the_coupling_eV": 3.87, "r²SCAN_gap_with_the_coupling_eV": 3.4, "valence_top_at": "near k = (0.33, −0.58, 0.19)", "conduction_bottom_at": "zone-boundary point k = (−0.5, 0.5, 0.5)", "valence_spin_splitting_meV": 0, "valence_spin_splitting_coefficient_α_eV_Å": 0, "conduction_spin_splitting_meV": 0, "conduction_spin_splitting_coefficient_α_eV_Å": 0}, "structure": {"cell": {"a": 8.449, "b": 10.052, "c": 10.88, "alpha": 101.67, "beta": 105.27, "gamma": 103.9}, "sites": [["Pb", "2i", 0.0492, 0.1689, 0.1417], ["B", "2i", 0.2737, 0.3553, 0.7285], ["C", "2i", 0.0309, 0.7536, 0.4529], ["C", "2i", 0.0918, 0.7974, 0.5883], ["C", "2i", 0.1485, 0.1101, 0.7649], ["C", "2i", 0.1651, 0.5742, 0.7655], ["C", "2i", 0.157, 0.6046, 0.9649], ["C", "2i", 0.1868, 0.2848, 0.4718], ["C", "2i", 0.2063, 0.4854, 0.9345], ["C", "2i", 0.286, 0.5456, 0.2937], ["C", "2i", 0.3461, 0.1167, 0.9403], ["C", "2i", 0.4027, 0.2384, 0.9062], ["C", "2i", 0.434, 0.6471, 0.3058], ["C", "2i", 0.4558, 0.4336, 0.2396], ["N", "2i", 0.0465, 0.228, 0.3657], ["N", "2i", 0.1321, 0.6598, 0.8585], ["N", "2i", 0.1471, 0.2983, 0.5849], ["N", "2i", 0.1859, 0.0369, 0.8508], ["N", "2i", 0.212, 0.467, 0.8069], ["N", "2i", 0.2761, 0.2336, 0.7936], ["N", "2i", 0.3007, 0.412, 0.2519], ["N", "2i", 0.4575, 0.4252, 0.7293], ["H", "2i", 0.0303, 0.076, 0.6822], ["H", "2i", 0.0982, 0.7588, 0.3816], ["H", "2i", 0.1551, 0.5857, 0.6674], ["H", "2i", 0.1407, 0.6548, 0.0562], ["H", "2i", 0.2232, 0.8459, 0.6543], ["H", "2i", 0.1706, 0.5593, 0.3116], ["H", "2i", 0.2384, 0.4141, 0.9918], ["H", "2i", 0.3167, 0.3154, 0.4689], ["H", "2i", 0.4082, 0.081, 1.0218], ["H", "2i", 0.4697, 0.7623, 0.3338], ["H", "2i", 0.4923, 0.6505, 0.7915], ["H", "2i", 0.5221, 0.3249, 0.9487], ["I", "2i", 0.3179, 0.0094, 0.2563]], "relaxed_in": "r²SCAN+rVV10", "starting_structure": "a measured one from the Crystallography Open Database"}, "ground_state": {"method": "r²SCAN+rVV10", "program": "dft", "energy_above_hull_meV_per_atom": 168, "magnetic_order": "none"}, "notes_on_the_results": {"notes": ["Without the coupling, the conduction edge at the zone-boundary point k = (−0.5, 0.5, 0.5) has three levels within 386 meV. With it, the second pair of levels there lies 410 meV higher than the first, and the third 537 meV higher. The closest fit to one threefold level has a split-off energy of 342 meV. That doesn't count as a value, since levels so far apart may be unrelated, and fit by chance.", "Without the coupling, the valence edge isn't a threefold level that lies clear of the other bands, so it gets no split-off energy.", "The remaining notes are on the crystal's structure and ground state.", "The ground state's band edges weren't searched for again with spin–orbit coupling, so its gap with that may be too wide."]}, "run_times": {"this_property": ["r²SCAN single point, 2 runs (70 atoms): 11 s (12 k-points) and 30 s (60 k-points) on 16 vCPUs (AMD EPYC).", "r²SCAN single point with band energies, 2 runs (70 atoms, 12 k-points): 26 s (bands at 37 k-points) and 42 s (bands at 68 k-points) on 16 vCPUs.", "r²SCAN+SOC single point with band energies (70 atoms, 12 k-points, with a search for the band edges over many further k-points): 46 s on 16 vCPUs (AMD EPYC).", "Together these used 41 vCPU-minutes."]}}